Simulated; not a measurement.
{"formula": "CaFe2NpO6", "space_group": "P1", "property": "band gap", "method": {"name": "HSE06, without phonons or spin–orbit coupling", "program": "dft", "known_error": "We have no test on such magnets, and in our tests on four magnetic dioxides of actinides HSE06 missed the measured gap by 0.3 eV on average."}, "notes": ["The least direct gap is taken within one spin.", "Spin–orbit coupling, which is left out, splits a partly filled f shell, and may change this gap markedly.", "Coordinates of k are in the reciprocal axes of the conventional cell.", "The remaining notes are on the crystal's structure and ground state.", "A partly filled 5f shell has several states in r²SCAN, and a calculation can end in one that is up to 0.1 eV per atom above the lowest, with another gap and another ranking of the magnetic orders.", "The ground state's moments on neptunium are the spins alone, without the orbital moments that spin–orbit coupling brings. The real moments on neptunium, and their order, may be quite different, or they may vanish.", "r²SCAN puts the filled 5f levels of neptunium too high and the empty ones too low, so the real gap may be much wider than r²SCAN's, as it was by 1.5 to 2 eV in our tests of three dioxides.", "r²SCAN+U can choose the wrong magnetic order, or give one to a crystal that really has none."], "caution": "Some of these results are doubtful; see the notes after them.", "values": {"band_gap_eV": 1.36, "gap_type": "between opposite spins", "valence_top_at": "zone-boundary point k = (0, 0.5, −0.5)", "conduction_bottom_at": "zone-boundary point k = (0, 0.5, −0.5)", "least_direct_gap_eV": 1.75, "least_direct_gap_at": "zone-boundary point k = (0, 0.5, 0)", "band_gap_with_spin_orbit_eV": null, "sizes_of_the_largest_moments_within_atomic_spheres_μB": {"Fe": 3.94, "Np": 1.73, "O": 0.14}}, "structure": {"cell": {"a": 5.417, "b": 5.483, "c": 5.755, "alpha": 90.43, "beta": 116.47, "gamma": 119.48}, "sites": [["Ca", "1a", 0, 0, 0], ["Fe", "1a", 0.566, 0.2748, 0.8499], ["Fe", "1a", 0.5983, 0.8191, 0.3834], ["Np", "1a", 0.982, 0.49, 0.4662], ["O", "1a", 0.0979, 0.2116, 0.6646], ["O", "1a", 0.1175, 0.436, 0.2041], ["O", "1a", 0.4665, 0.8843, 0.661], ["O", "1a", 0.5231, 0.105, 0.1716], ["O", "1a", 0.7792, 0.6883, 0.2105], ["O", "1a", 0.7935, 0.5562, 0.6858]], "relaxed_in": "r²SCAN+U (U = 2.5 eV on Fe)", "starting_structure": "a calculated one from the Alexandria database"}, "ground_state": {"method": "r²SCAN+U", "program": "dft", "energy_above_hull_meV_per_atom": 118, "band_gap_eV": 1.07, "band_gap_with_spin_orbit_eV": 0.92, "magnetic_order": "ferrimagnetic"}, "notes_on_the_results": {"notes": ["The valence top is in the minority spin, and the conduction bottom in the other.", "HSE06's state is the lower of two that were found with the d or f orbitals filled differently, by 1 meV per atom.", "HSE06 with spin–orbit coupling isn't set up here for magnets. The change that the coupling makes in r²SCAN+U would leave a gap of 1.21 eV, but what it does to this partly filled shell there needn't hold in HSE06."]}, "run_times": {"this_property": ["HSE06 single point with band energies, 2 runs (10 atoms, 60 k-points, bands at 9 k-points, spin-polarised): 6.8 to 19 min each on 16 vCPUs (Intel Xeon).", "PBEsol+U single point, 2 runs (10 atoms, 3×3×3 k-mesh, spin-polarised): 19 to 48 s each on 4 vCPUs (Intel Xeon).", "PBEsol+U search for the lowest filling of the orbitals (10 atoms, 3×3×3 k-mesh, spin-polarised, light settings): 1.9 min on 4 vCPUs (Intel Xeon).", "Together these used 7.0 vCPU-hours."]}}